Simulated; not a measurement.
{"formula": "Sr(OH)Cl", "space_group": "P6_3mc", "property": "lattice thermal conductivity", "of": {"temperature_K": 600}, "method": {"name": "the phonons' Boltzmann equation with three-phonon, four-phonon and isotope scattering, and wave-like tunnelling between branches, on forces from r²SCAN", "program": "The DFT code, phono3py 4.13 and FourPhonon 1.3, with our own scripts for the force constants", "known_error": "In our tests near 300 K, some in PBEsol, crystals that were too anharmonic for this method or had imaginary modes came out at 0.3 to 4 times the measured value."}, "notes": ["The crystal is taken as perfectly ordered, and any mixing of its elements on one kind of site, as in a solid solution, would usually lower the conductivity, and greatly if their masses differ widely.", "Wavevectors q are in the reciprocal axes of the conventional cell.", "The remaining notes are on the crystal's structure and ground state.", "The gap in r²SCAN is typically 20 to 30% too narrow, by our tests."], "caution": "Some of these results are doubtful; see the notes after them.", "structure": {"cell": {"a": 4.152, "c": 9.944}, "sites": [["Sr", "2b", "1/3", "2/3", 0], ["O", "2a", 0, 0, 0.066], ["H", "2a", 0, 0, 0.1631], ["Cl", "2b", "1/3", "2/3", 0.3124]], "relaxed_in": "r²SCAN", "starting_structure": "a calculated one from the Materials Project"}, "values": {"conductivity_W_per_m_K": null}, "ground_state": {"method": "r²SCAN", "program": "dft", "energy_above_hull_meV_per_atom": 0, "magnetic_order": "none"}, "notes_on_the_results": {"notes": ["The conductivity isn't settled, since in displacements as large as thermal motion's at 600 K the cubic forces are 35.8% of the harmonic ones, and we trust force constants of the lattice at rest only up to 30%. The fitted force constants give no imaginary phonon.", "The calculation gives its phonons a mean width of 23.7% of their frequencies, counting none as over 100%, which is too wide for the method, whose limit is 8%. That width may be the method's error, since the crystal has stiff bonds, with phonons up to 3766 cm⁻¹, and where such bonds swing, as in a molecular ion, this method can overstate four-phonon scattering. Without four-phonon scattering, whose calculated rates are unsure once they are so high, the mean width would be 2.5%. The solution itself came to 1.82 W/(m K), as a mean over directions. That and the figures below may be far off, and count as no values. In our tests, crystals that were too anharmonic mostly came out at 0.4 to 0.9 times their measured conductivities, but CuI at 4 times. The force constants were fitted to the forces in 108 randomly displaced supercells, with Born charges found by perturbation theory with r²SCAN.", "By direction, the solution came to 1.80 W/(m K) in the plane of a and b, and 1.86 along c.", "The heat capacity is 1.95 MJ/(m³ K). In displacements as large as classical thermal motion's, the cubic forces are 36% of the harmonic ones. The strongest bonds set that figure, which says little of a loosely held atom. Over all the modes, most of which carry little heat, the phonons' widths are on average 23.7% of their frequencies, and would be 2.5% without four-phonon scattering. Four-phonon collisions make 43% of the scattering of those that carry the heat.", "Half of the heat is carried by phonons below 58 cm⁻¹, and nine tenths below 117, in a spectrum that reaches 3766 and whose widest gap runs from 677 to 3761. Half is carried by free paths of over 8.5 nm, in modes that hold 1.6% of the heat capacity. Half is carried by phonons that are faster than 2.5 km/s, and half by those that live longer than 3.1 ps. These medians follow whichever modes still carry the heat, so more scattering can raise them.", "By frequency, in steps of 20 cm⁻¹ from zero, the shares of the heat are 8, 28, 17, 15, 17, 7, 3 and 2%, with 4% above 160. By branch, counted from the lowest at each wavevector, the first 6 carry 10, 26, 27, 15, 12 and 2%, and the other 18 together 8%.", "These are the 8 modes with the largest shares of the heat on this mesh of 1,125 wavevectors, each with its number of equivalent wavevectors, its frequency, speed and lifetime, and their joint share: branch 3 at q = (1/15, 0, 0), ×6, 29 cm⁻¹, 4.7 km/s, 20 ps, 8.4%; branch 2 at q = (1/15, 0, 0), ×6, 15 cm⁻¹, 2.5 km/s, 46 ps, 5.2%; branch 2 at q = (1/15, 0, 1/5), ×12, 24 cm⁻¹, 2.6 km/s, 17 ps, 4.2%; branch 3 at q = (1/15, 0, 1/5), ×12, 39 cm⁻¹, 4.1 km/s, 5.3 ps, 3.2%; branch 1 at q = (1/15, 0, 1/5), ×12, 21 cm⁻¹, 2.2 km/s, 12 ps, 2.2%; branch 4 at q = (2/15, 0, 0), ×6, 58 cm⁻¹, 4.5 km/s, 6.1 ps, 1.7%; branch 4 at q = (2/15, 0, 1/5), ×12, 62 cm⁻¹, 4.2 km/s, 3.1 ps, 1.5%; branch 2 at q = (1/15, 0, 2/5), ×12, 36 cm⁻¹, 2.7 km/s, 6.6 ps, 1.3%. The modes nearest Γ also stand for the longer waves that the mesh misses, so their shares, and those of the lowest frequencies, depend on the mesh. The four-phonon rates are sampled at random, so the lifetime and share of a mode that is scattered mostly that way can be far off.", "It would be 98% higher without four-phonon scattering, the same with one isotope of each element, and 1% lower by relaxation times, which treat every collision as resisting the flow. The rise without four-phonon scattering is more than those collisions' share suggests, partly since it rests on modes with little other scattering, which are sampled coarsely. Tunnelling between modes gives 27% of it, or 0.49 W/(m K), which is left out of the shares of the heat above. Our own correction for the longest sound waves, which phono3py's mesh samples poorly, gives 8% of the conductivity. In grains of 100 nm, whose walls scatter every phonon, it is 1.59 W/(m K), or 87% as much. That includes 0.49 W/(m K) of tunnelling, which was calculated again with the walls' scattering added to the modes' widths. Of the heat in those grains, tunnelling aside, half is carried below 66 cm⁻¹ and nine tenths below 126, and the lowest three branches carry 57%. With tunnelling, the conductivity within such a grain is 1.52 W/(m K) along a, 1.52 along b and 1.73 along c. Tunnelling isn't calculated again for the mean values without four-phonon scattering and with one isotope of each element, but is held at 0.49 W/(m K).", "By the fitted force constants, the lowest optical mode at Γ is 48 cm⁻¹, moving the atoms mostly perpendicular to c, with 71% of its kinetic energy on Sr, 18% on Cl and 11% on O; and the lowest mode of the waves that double the cell, at A, is 33 cm⁻¹, moving the atoms mostly perpendicular to c, with 66% of its kinetic energy on Sr, 22% on Cl and 11% on O. Under 40 cm⁻¹ the fit can be off by tens of cm⁻¹, and can hide a weak instability. A mode can be low because its atoms are heavy, so these shares needn't show which atom is held most loosely.", "At 600 K its phonons are strongly damped. Heat then also shifts their frequencies, which is left out, and can change the value by a third or more. The widths and the four-phonon share may be too high, and the conductivity too low, since the crystal has stiff bonds, with phonons up to 3766 cm⁻¹, and where such bonds swing, as in a molecular ion, this method can overstate four-phonon scattering. Hydrogen's zero-point motion is large, and its effect on the force constants is left out. In our test, r²SCAN gave LiH 1.5 times its measured conductivity, and NaH 3 times a pressed pellet's.", "A separate calculation of its harmonic spectrum, by frozen waves, found no imaginary mode at its own wavevectors."]}, "run_times": {"this_property": ["Drawing of randomly displaced supercells: 1 s on 4 vCPUs (AMD EPYC).", "r²SCAN single point, 110 runs: from 7 s (24 atoms, 2×2×2 k-mesh) to 25 s (40 atoms, 2×2×2 k-mesh) on 4 vCPUs (AMD EPYC), summing to 25 min.", "r²SCAN single point, 2 runs (40 atoms, 10 k-points): 7 to 8 s each on 16 vCPUs (AMD EPYC).", "r²SCAN DFPT permittivity and Born charges with their ground state (8 atoms, 108 k-points, further k-points of its own for the field's response): 13 s on 4 vCPUs (AMD EPYC).", "phono3py and FourPhonon, phonon Boltzmann transport with three-phonon scattering and randomly sampled four-phonon processes, after a fit of force constants to given forces (8 atoms, 1,125 three-phonon q-points): 1.8 min on 16 vCPUs (AMD EPYC).", "Together these used 2.2 vCPU-hours."]}}